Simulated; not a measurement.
{"formula": "Ag3PtCl8", "space_group": "C222", "property": "band gap", "method": {"name": "HSE06, without phonons or spin–orbit coupling", "program": "dft", "known_error": "In our tests HSE06 left no gap in two magnets that are measured to have one of about 1 eV or more."}, "notes": ["The calculation keeps the crystal's symmetry, so it could miss a gap that needs orbitals or charges to order, or atoms to pair.", "The remaining notes are on the crystal's structure and ground state.", "Without a U, r²SCAN+rVV10 can turn an insulating oxide or halide with moments into a metal.", "r²SCAN+rVV10 can give a metal moments that are too large, or that the real one lacks, and can choose the wrong order."], "values": {"band_gap_eV": 0.0}, "structure": {"cell": {"a": 6.987, "b": 10.76, "c": 7.652}, "sites": [["Ag", "2a", 0, 0, 0], ["Ag", "4k", 0.25, 0.25, 0.7634], ["Pt", "2d", 0, 0, 0.5], ["Cl", "4g", 0, 0.2403, 0], ["Cl", "4h", 0, 0.2169, 0.5], ["Cl", "8l", 0.2408, -0.0041, 0.711]], "relaxed_in": "r²SCAN+rVV10", "starting_structure": "a calculated one from the Alexandria database"}, "ground_state": {"method": "r²SCAN+rVV10", "program": "dft", "energy_above_hull_meV_per_atom": 27, "band_gap_eV": 0.0, "band_gap_with_spin_orbit_eV": 0.0, "magnetic_order": "ferromagnetic"}, "notes_on_the_results": {"notes": ["Neither spin has a gap at the Fermi level in HSE06.", "The remaining notes are on the crystal's structure and ground state.", "The ground state's Fermi level lies about 0.6 eV below a gap of about 0.4 eV, with 1 hole between them for every 12 atoms."]}, "run_times": {"this_property": ["HSE06 single point with band energies (12 atoms, 64 k-points, bands at 8 k-points, spin-polarised): 2.6 min on 16 vCPUs (Intel Xeon).", "PBEsol+U single point (12 atoms, 16 k-points, spin-polarised): 14 s on 4 vCPUs (Intel Xeon).", "HSE06 single point (12 atoms, 64 k-points, spin-polarised): 95 s on 16 vCPUs (Intel Xeon).", "Together these used 68 vCPU-minutes."]}}